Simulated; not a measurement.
{"formula": "HfV2F8", "space_group": "C2/m", "property": "phonon spectrum", "method": {"name": "harmonic phonons by finite displacements in r²SCAN+U", "program": "The DFT code for the forces and phonopy 4.13 for the interpolation, with our own scripts for the force constants and sums", "known_error": "In our tests of r²SCAN on magnetic insulators, mostly with a U, the highest optical frequency at Γ, without any longitudinal shift, was typically 1% from the measured one and at worst 35% (17 crystals), and the entropy, which lacks the spins' part, up to 22% too low (4)."}, "notes": ["The force constants are from frozen waves at 6 distinct wavevectors, on a superlattice that is at least 8 Å across.", "The LO–TO splitting is from Born charges and ε∞ found by perturbation theory with PBEsol+U, on the crystal as relaxed in PBEsol+U, with a U of 2.4 eV on V, so the longitudinal modes and the highest frequency are less sure than the rest.", "On a superlattice under 10 Å across the displacements may be off by 5% or more, since it has few of the long waves on which they rest.", "The sums over the modes are given whether or not the crystal survives to each temperature, and leave out anharmonicity, thermal expansion and the spins' part.", "An instability between the calculated wavevectors could be missed, as could a weak one to a uniform strain.", "The Debye temperature is that of a Debye spectrum with the same mean frequency, and can lie far from the usual one, which rests on the sound waves.", "The dispersion's lines are in the reciprocal axes of the conventional cell, and run from Γ up to the wave that doubles the primitive cell. A point with * is interpolated, which is least sure for the lowest branches, and can make a real mode imaginary. At ζ = 0 the longitudinal modes have their shift for that direction. On a superlattice under 10 Å across, a low mode with * can be off by half or more, as one was in our test of HfVGe.", "Wavevectors q are in the reciprocal axes of the conventional cell.", "The values leave out spin–orbit coupling.", "The remaining notes are on the crystal's structure and ground state.", "In our tests on five chlorides and bromides, the gap in r²SCAN with a U was up to 1.5 eV too narrow. We have tested no fluoride, whose gap may be several eV too narrow.", "r²SCAN+U can choose the wrong magnetic order, or give one to a crystal that really has none."], "structure": {"cell": {"a": 9.569, "b": 7.087, "c": 4.289, "beta": 93.86}, "sites": [["Hf", "2a", 0, 0, 0], ["V", "4i", 0.3823, 0, 0.7372], ["F", "4i", 0.1667, 0, 0.7446], ["F", "4i", 0.3998, 0, 0.2404], ["F", "8j", 0.0986, 0.2075, 0.246]], "relaxed_in": "r²SCAN+U (U = 1 eV on V)", "starting_structure": "a calculated one from the Alexandria database"}, "values": {"has_imaginary_modes": false, "highest_frequency_cm-1": 637, "optical_frequencies_at_gamma_cm-1": [89, 99, 120, 140, 147, 149, 154, 175, 189, 198, 199, 230, 248, 254, 258, 267, 289, 320, 337, 338, 352, 356, 377, 413, 476, 495, 506, 523, 524, 629], "frequencies_at_zone_boundary_cm-1": {"q = (1/2, 1/2, 0)": [38, 65, 80, 85, 116, 124, 131, 140, 148, 154, 176, 185, 196, 209, 223, 244, 250, 268, 278, 289, 297, 344, 351, 355, 355, 379, 424, 470, 498, 519, 546, 593, 637], "q = (1, 0, 0)": [38, 43, 70, 100, 101, 105, 117, 143, 154, 162, 184, 191, 193, 218, 222, 232, 248, 257, 298, 300, 300, 328, 352, 355, 358, 380, 416, 482, 487, 504, 565, 569, 630], "q = (0, 0, 1/2)": [50, 60, 63, 102, 107, 120, 125, 131, 157, 195, 201, 209, 216, 224, 242, 243, 263, 265, 269, 313, 320, 334, 337, 367, 383, 393, 409, 475, 497, 506, 525, 556, 625], "q = (1/2, 1/2, 1/2)": [58, 77, 95, 103, 108, 126, 135, 153, 161, 168, 192, 202, 223, 228, 231, 251, 251, 275, 275, 286, 293, 347, 350, 371, 381, 396, 402, 474, 494, 519, 545, 549, 626], "q = (1, 0, 1/2)": [67, 84, 89, 95, 107, 130, 135, 141, 163, 177, 186, 186, 207, 238, 241, 243, 250, 263, 276, 321, 324, 328, 331, 371, 381, 402, 402, 473, 491, 507, 541, 561, 621]}, "dispersion_cm-1": {"(ζ, 0, 0)": {"ζ = 0": [0, 0, 0, 89, 99, 120, 140, 147, 149, 154, 175, 189, 198, 205, 230, 254, 258, 263, 267, 290, 320, 337, 338, 353, 356, 377, 427, 476, 506, 511, 524, 611, 629], "ζ = 1/2*": [27, 27, 74, 97, 99, 104, 142, 143, 144, 170, 172, 186, 190, 196, 229, 243, 252, 258, 281, 308, 311, 330, 350, 352, 356, 379, 420, 477, 499, 507, 537, 597, 630], "ζ = 1": [38, 43, 70, 100, 101, 105, 117, 143, 154, 162, 184, 191, 193, 218, 222, 232, 248, 257, 298, 300, 300, 328, 352, 355, 358, 380, 416, 482, 487, 504, 565, 569, 630]}, "(0, ζ, 0)": {"ζ = 0": [0, 0, 0, 89, 99, 120, 144, 147, 149, 154, 176, 198, 199, 204, 230, 248, 254, 258, 267, 289, 320, 337, 352, 352, 356, 377, 413, 495, 506, 523, 524, 604, 629], "ζ = 1/2*": [34, 52, 78, 87, 112, 123, 131, 141, 150, 152, 181, 184, 202, 217, 225, 242, 255, 265, 274, 285, 299, 333, 353, 354, 362, 379, 424, 470, 503, 512, 552, 590, 637], "ζ = 1": [38, 43, 70, 100, 101, 105, 117, 143, 154, 162, 184, 191, 193, 218, 222, 232, 248, 257, 298, 300, 300, 328, 352, 355, 358, 380, 416, 482, 487, 504, 565, 569, 630]}, "(0, 0, ζ)": {"ζ = 0": [0, 0, 0, 89, 100, 120, 140, 147, 154, 158, 175, 189, 198, 205, 230, 254, 258, 259, 267, 290, 320, 337, 338, 356, 377, 405, 430, 476, 502, 506, 524, 566, 629], "ζ = 1/4*": [31, 39, 79, 84, 120, 127, 133, 144, 149, 178, 193, 203, 204, 214, 238, 248, 250, 252, 268, 306, 315, 336, 338, 356, 379, 401, 422, 476, 500, 506, 525, 562, 627], "ζ = 1/2": [50, 60, 63, 102, 107, 120, 125, 131, 157, 195, 201, 209, 216, 224, 242, 243, 263, 265, 269, 313, 320, 334, 337, 367, 383, 393, 409, 475, 497, 506, 525, 556, 625]}}, "density_of_states": {"bin_width_cm-1": 40, "percent_of_modes": [1, 5, 10, 10, 11, 9, 11, 6, 8, 7, 3, 2, 7, 4, 2, 3]}, "mean_frequency_cm-1": 280, "mean_frequency_by_element_cm-1": {"Hf": 162, "V": 251, "F": 302}, "debye_temperature_of_the_mean_frequency_K": 537, "widest_gap_cm-1": 34, "branch_groups": [{"branches": 27, "range_cm-1": [0, 436], "kinetic_energy_percent": {"F": 68, "V": 22, "Hf": 10}}, {"branches": 6, "range_cm-1": [470, 637], "kinetic_energy_percent": {"F": 92}}], "zero_point_energy_meV_per_atom": 52.1, "vibrational_free_energy_meV_per_atom": {"50 K": 52, "100 K": 50, "200 K": 37, "298 K": 17, "600 K": -86, "1000 K": -279}, "vibrational_entropy_J_per_K_mol_atoms": {"50 K": 2.0, "100 K": 6.7, "200 K": 16.4, "298 K": 24.2, "600 K": 40.0, "1000 K": 52.3}, "isochoric_heat_capacity_J_per_K_mol_atoms": {"50 K": 4.0, "100 K": 10.1, "200 K": 17.7, "298 K": 20.9, "600 K": 23.8, "1000 K": 24.5}, "isochoric_specific_heat_at_298_K_J_per_g_K": 0.533, "mean_on_site_force_constant_N_per_m": {"Hf": 488, "V": 226, "F": 130}, "rms_displacement_along_one_axis_at_298_K_Å": {"Hf": 0.088, "V": 0.085, "F": 0.119}, "rms_displacement_along_one_axis_at_0_K_Å": {"Hf": 0.032, "V": 0.042, "F": 0.065}, "rms_displacement_by_axis_at_298_K_Å": {"Hf": {"a": 0.088, "b": 0.075, "c": 0.098}, "V": {"a": 0.089, "b": 0.086, "c": 0.079}, "F": {"a": 0.123, "b": 0.121, "c": 0.115}}}, "ground_state": {"method": "r²SCAN+U", "program": "dft", "energy_above_hull_meV_per_atom": 58, "magnetic_order": "antiferromagnetic"}, "notes_on_the_results": {"notes": ["The optical frequencies at Γ are without the shift of the longitudinal modes, which takes none above the highest.", "The zone's boundary is listed only where a wave doubles the cell. The softest mode there has 76% of its kinetic energy on Hf and 21% on F. Hf moves furthest.", "The forces are those of its calculated antiferromagnetic order at 0 K."]}, "run_times": {"this_property": ["r²SCAN+U single point (11 atoms, 128 k-points, spin-polarised): 19 s on 4 vCPUs (AMD EPYC).", "r²SCAN+U single point, 91 runs (spin-polarised): from 8 s (11 atoms, 128 k-points) to 77 s (22 atoms, 64 k-points) on 16 vCPUs, summing to 54 min.", "PBEsol+U single point, 2 runs (11 atoms, spin-polarised): 16 s (72 k-points) and 56 s (288 k-points) on 4 vCPUs (Intel Xeon).", "PBEsol+U relaxation (11 atoms, 72 k-points, spin-polarised, 5 steps): 31 s on 4 vCPUs (Intel Xeon).", "PBEsol+U single point with band energies, 2 runs (11 atoms, 288 k-points, spin-polarised): 12 s (bands at 35 k-points) and 15 s (bands at 125 k-points) on 16 vCPUs.", "PBEsol+U DFPT permittivity and Born charges with their ground state (11 atoms, 120 k-points, further k-points of its own for the field's response, spin-polarised): 39 s on 16 vCPUs (Intel Xeon).", "phonopy, phonon spectrum and thermal properties from given force constants (11 atoms): 4 s on 4 vCPUs (AMD EPYC).", "phonopy, phonon density of states from given force constants (11 atoms): 3 s on 4 vCPUs (AMD EPYC).", "phonopy, phonon dispersion from given force constants (11 atoms): 2 s on 4 vCPUs (AMD EPYC).", "Together these used 15 vCPU-hours."]}}